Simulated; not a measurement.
{"what": "The least recoil energy that knocks F off a surface, as in sputtering and in the ion step of plasma atomic layer etching", "surface": "bare Al(110), then modified (added F: 2 in the cell, or 2.2 per nm²)", "kick": "It's given to the F atom, along the outward normal.", "series": "Other records change the material, its ending, the modifier, its coverage, the kicked atoms or the angle.", "method": "Born–Oppenheimer molecular dynamics in plane-wave PAW DFT, with r²SCAN in VASP, a cutoff of 400 eV and no dipole correction. It has a shifted 2×2 mesh, Gaussian smearing of 0.2 eV, whose free energy it follows, and the PAW files Al and F.", "search": "The kicked atoms are given one common velocity, and the rest start still, at 0 K. Velocity Verlet moves them on VASP's forces, with no thermostat and a time step that keeps each move under about 0.1 Å. As bonds stretch, the electrons are solved again from spin-polarised starts, and a lower state is taken. A trial near the threshold then goes back to about where that state became the lower. The energy that it still gains is added to the outward motion of the kicked atoms and their ligands. A trial ends once the leading atom has turned back, or has come clear, with whatever it carries, by 2.5 Å more than the covalent radii's sum and at least 4 Å, or by 0.8 Å less once it's over the whole slab and pulled by under 0.2 eV/Å. One that does neither in 1.6 ps or 700 steps, or that nears the slab's next image, counts as not leaving. One that is clear counts as leaving if it has energy to spare. That is its kinetic energy along the normal, less the binding that remains and the numerical drift of the total energy, of which a hot molecule, or one with atoms that weren't kicked, is charged only its rise's share. The binding comes from the slab and the fragment calculated apart, each neutral and as it stands. Kicks are tried until one that takes it off and one that doesn't lie within 6%. That assumes that a stronger kick never does less, which can fail where the atom runs into others or can take them with it. Where that seemed likely, a weaker kick was tried too.", "limits": "This is one site and one direction, and counts only the first flight. What leaves is taken to be neutral, and the electrons stay in their lowest state that was found. Their total spin is free to change, which a real flight may be too quick for, and would then cost more. There are no vibrations, which would spread the threshold, and no spin–orbit coupling, which would lower it for a heavy open-shell atom. It isn't the ion energy at which sputtering begins, since an ion passes on only part of its energy, and that has to be turned outwards.", "check_against_measurements": "Three thresholds in r²SCAN were checked against electron-beam damage. A threshold's largest part is the energy to free an atom, which was checked by 24 elements' cohesive energies, without zero-point or spin–orbit terms. In r²SCAN those are a mean of 0.36 eV (6%) off, and the differences between elements 0.51 eV (25%), of which 94% have the right sign. The three thresholds meet the marks that were set beforehand, but those differences miss theirs, of 20%, so a comparison between elemental solids is rough. Its bonds to other elements weren't checked.", "slab": "Al₆₄F₂, over 90 Å². The slab was cut from the bulk crystal, with 8 atomic layers. The lowest 3 are held at the bulk's places. The modified layer is the lowest, in r²SCAN+rVV10 in our DFT code, of those that learned potentials proposed after 5,475 trial structures. A plasma leaves a layer that is less ordered, and often thicker. Its lattice is r²SCAN+rVV10's, from our DFT code. Its free atoms were relaxed in r²SCAN in VASP, to a largest force of 0.03 eV/Å.", "threshold_in_r²SCAN": {"eV": 6.65, "between_eV": [6.645, 7.01], "found": "where the spare energy vanishes, by interpolation", "the_F_leaves_just_above_it_as": "F", "ratio_to_the_frozen_removal_energy": 1.21}, "the_kicked_atoms": {"about": "In r²SCAN, before the kick. Bonds are judged by distance, up to 1.25 times the covalent radii's sum, but none is counted between a compound's cations, and only one for an H on a non-metal. Bader's charges scatter by about 0.1 e between like atoms.", "kicked_mass_Da": 19.0, "depth_of_the_F_under_the_highest_atom_Å": 0.0, "bonds_to_the_rest_Å": {"F–Al": [1.67]}, "Bader_charges_e": {"the_kicked_F": -0.88, "mean_of_the_atoms_that_hold_it": {"Al": 0.89}}}, "frozen_removal_energy": {"about": "The energy to take the kicked atoms far away with every atom frozen, theirs and the slab's, as single points on the r²SCAN structure. The slab and the free atoms are each neutral, and each the lowest that a few starting spins led to. The other methods start from r²SCAN's electronic states, and only rVV10 has long-range dispersion. Nothing relaxes, so it's more than a desorption energy.", "eV": {"r²SCAN": 5.48, "r²SCAN+rVV10": 5.51, "PBEsol": 5.71, "RPBE": 5.21}, "the_methods": "agree that it costs energy", "spread_eV": 0.5, "spread_%_of_r²SCAN's": 9.1, "moments_in_r²SCAN_μB": {"free F": 1, "the slab that is left": 0.0}}, "trials_in_r²SCAN": [{"kick_eV": 6.645, "outcome": "F comes clear, but would fall back", "after_fs": 81, "steps_calculated": 45, "highest_rise_Å": 3.64, "kinetic_energy_along_the_normal_eV": 0.88, "binding_that_remains_eV": 0.95, "spare_eV": 0.0, "gained_by_changes_of_spin_state_eV": 0.03, "drift_of_the_total_energy_%_of_the_kick": -0.9}, {"kick_eV": 7.01, "outcome": "F leaves", "after_fs": 62, "steps_calculated": 37, "highest_rise_Å": 3.3, "kinetic_energy_along_the_normal_eV": 1.55, "binding_that_remains_eV": 0.98, "spare_eV": 0.58, "gained_by_changes_of_spin_state_eV": 0.01, "drift_of_the_total_energy_%_of_the_kick": -0.1}, {"kick_eV": 7.978, "outcome": "F leaves", "after_fs": 51, "steps_calculated": 36, "highest_rise_Å": 3.21, "kinetic_energy_along_the_normal_eV": 2.59, "binding_that_remains_eV": 0.93, "spare_eV": 1.8, "gained_by_changes_of_spin_state_eV": 0.01, "drift_of_the_total_energy_%_of_the_kick": -1.7}], "the_slowest_flight_that_left": {"about": "In r²SCAN, after the kick of 7.01 eV. The rise, the kinetic energy and the pull are along the normal, for the centre of mass of the kicked atoms with any ligands that hung on them, less any that have broken away. Their moment is that within the PAW spheres, which hold only part of it.", "columns": ["fs", "rise_Å", "kinetic_energy_eV", "the_cell's_potential_energy_eV", "pull_back_eV_per_Å", "moment_μB"], "rows": [[6.65, 0.54, 5.52, 1.45, 3.52, 0.0], [14.4, 1.07, 3.9, 2.91, 2.57, 0.0], [21.99, 1.51, 2.92, 3.74, 1.85, 0.0], [32.55, 2.04, 2.2, 4.42, 0.99, 0.3], [44.51, 2.58, 1.81, 4.88, 0.5, 0.4], [55.23, 3.03, 1.63, 5.16, 0.36, 0.44]], "hardest_pull_eV_per_Å": 3.67, "at_a_rise_of_Å": 0.36, "as_F_comes_clear": {"angle_from_the_normal_deg": 0, "kinetic_energy_of_its_sideways_motion_eV": 0.0, "kinetic_energy_of_the_slab_eV": 0.16, "largest_move_of_an_atom_of_the_slab_Å": 0.78}}, "least_energy_of_a_particle_that_could_give_the_kick": {"about": "By the kinematics of one elastic head-on collision, from the r²SCAN threshold. They hold only for one direct hit from behind the atom, as by an electron that has crossed a thin foil, and aren't thresholds for a plasma's ions.", "an_ion_eV": {"He": 11.6, "Ne": 6.65, "Ar": 7.61, "Kr": 11.0, "Xe": 15.0}, "an_electron_keV": 54.6}, "tests_of_the_method": {"The frozen removal energy in r²SCAN on a shifted 3×4 mesh": {"eV": 5.41, "difference_eV": -0.08, "difference_%": -1.4}}, "structure": {"about": "In Å, with atoms counted from 0.", "cell": [[11.281, 0.0, 0.0], [0.0, 7.977, 0.0], [0.0, 0.0, 25.6]], "symbols": ["Al", "Al", "Al", "Al", "Al", "Al", "Al", "Al", "Al", "Al", "Al", "Al", "Al", "Al", "Al", "Al", "Al", "Al", "Al", "Al", "Al", "Al", "Al", "Al", "Al", "Al", "Al", "Al", "Al", "Al", "Al", "Al", "Al", "Al", "Al", "Al", "Al", "Al", "Al", "Al", "Al", "Al", "Al", "Al", "Al", "Al", "Al", "Al", "Al", "Al", "Al", "Al", "Al", "Al", "Al", "Al", "Al", "Al", "Al", "Al", "Al", "Al", "Al", "Al", "F", "F"], "positions": [[1.41, 1.994, 2.0], [1.41, 5.983, 2.0], [4.23, 1.994, 2.0], [4.23, 5.983, 2.0], [7.051, 1.994, 2.0], [7.051, 5.983, 2.0], [9.871, 1.994, 2.0], [9.871, 5.983, 2.0], [2.82, 3.988, 3.41], [2.82, 0.0, 3.41], [5.64, 3.988, 3.41], [5.64, 0.0, 3.41], [8.461, 3.988, 3.41], [8.461, 0.0, 3.41], [0.0, 3.988, 3.41], [0.0, 0.0, 3.41], [4.23, 5.983, 4.82], [4.23, 1.994, 4.82], [7.051, 5.983, 4.82], [7.051, 1.994, 4.82], [9.871, 5.983, 4.82], [9.871, 1.994, 4.82], [1.41, 5.983, 4.82], [1.41, 1.994, 4.82], [5.647, 0.0, 6.258], [5.642, 3.988, 6.252], [8.459, 0.0, 6.252], [8.454, 3.989, 6.258], [-0.005, 0.0, 6.231], [-0.004, 3.988, 6.242], [2.824, 0.0, 6.242], [2.825, 3.988, 6.231], [7.051, 1.994, 7.747], [7.051, 5.983, 7.747], [9.862, 1.985, 7.728], [9.862, 5.992, 7.728], [1.41, 1.994, 7.709], [1.41, 5.983, 7.709], [4.239, 2.003, 7.728], [4.239, 5.974, 7.728], [8.443, 3.989, 9.184], [8.473, 0.0, 9.147], [0.008, 3.988, 9.101], [-0.01, 0.0, 9.113], [2.83, 3.988, 9.113], [2.812, 0.0, 9.102], [5.628, 3.989, 9.147], [5.658, 0.0, 9.184], [9.872, 5.947, 10.619], [9.872, 2.03, 10.619], [1.41, 5.983, 10.551], [1.41, 1.994, 10.551], [4.23, 6.018, 10.62], [4.23, 1.958, 10.62], [7.051, 5.983, 10.682], [7.051, 1.995, 10.682], [0.008, -0.001, 11.855], [0.059, 3.988, 11.855], [2.762, 0.0, 11.856], [2.813, 3.988, 11.855], [5.636, 0.0, 12.065], [5.581, 3.989, 11.878], [8.52, 0.001, 11.877], [8.467, 3.989, 12.065], [8.467, 3.987, 13.738], [5.634, -0.001, 13.738]], "held_atoms": [0, 1, 2, 3, 4, 5, 6, 7, 8, 9, 10, 11, 12, 13, 14, 15, 16, 17, 18, 19, 20, 21, 22, 23], "kicked_atoms": [64], "direction_of_the_kick": [0, 0, 1], "moves_of_over_0.2_Å_by_the_end_of_the_trial_at_7.01_eV": {"Al 63": [-0.01, 0.0, 0.78], "F 64": [0.02, 0.0, 3.3]}}, "run_times": ["r²SCAN relaxation in VASP (66 atoms): 577 s on 32 vCPUs (Intel Xeon).", "single point in VASP (r²SCAN), 7 runs (65 to 66 atoms): 79 to 519 s each on 32 vCPUs (AMD EPYC, Intel Xeon).", "single points of a free atom or molecule in VASP, in several spin states (r²SCAN) (1 atoms): 45 s on 16 vCPUs (AMD EPYC).", "a leg of a r²SCAN trajectory in VASP, 5 runs (66 atoms): 1,798 to 6,064 s each on 32 vCPUs (AMD EPYC, Intel Xeon).", "single points in VASP (r²SCAN, r²SCAN+rVV10, PBEsol, RPBE), 2 runs (65 to 66 atoms): 230 to 542 s each on 32 vCPUs (AMD EPYC, Intel Xeon).", "single points of a free atom or molecule in VASP, in several spin states (r²SCAN, r²SCAN+rVV10, PBEsol, RPBE) (1 atoms): 59 s on 16 vCPUs (AMD EPYC).", "r²SCAN single point in VASP, with Bader's charges by critic2 (66 atoms): 135 s on 32 vCPUs (Intel Xeon)."]}